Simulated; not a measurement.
{"formula": "BaSiTe3", "space_group": "P-1", "property": "large polarons", "method": {"name": "r²SCAN+rVV10, by Fröhlich's model and Feynman's solution of it, from the band masses, the Born charges and the vibrations at Γ, with the response to a field in r²SCAN", "program": "dft", "known_error": "In our tests on six simple semiconductors and halides, the electrons' coupling lay within 20% of the value that follows from measurements in five (listed by Devreese, arXiv:cond-mat/0004497) and was half of it in CuCl (whose measured phonon we took from memory), and holes, edges of d or f bands and compounds of Pb, Bi or Po weren't tested."}, "notes": ["Spin–orbit coupling is left out. Where an edge is made of the levels of Te, other than s levels, it can change that carrier's mass severalfold, and the other values change with the mass.", "Masses are in electron masses, at the polar phonons' energy from each band edge, and α is the Fröhlich coupling. The model leaves out short-range forces, which can trap a carrier whatever its α.", "Here k is in the reciprocal vectors of the cell that is given.", "The remaining notes are on the crystal's structure and ground state.", "Without spin–orbit coupling, a narrow gap in r²SCAN+rVV10 of a compound of Sb, Te, Hg or Tl can be too wide as well as too narrow.", "With spin–orbit coupling a gap in r²SCAN+rVV10 is usually too narrow, so it needn't be nearer the real one than the gap without."], "caution": "Some of these results are doubtful; see the notes after them.", "structure": {"cell": {"a": 5.687, "b": 7.865, "c": 8.111, "alpha": 79.79, "beta": 86.97, "gamma": 88.45}, "sites": [["Ba", "2i", 0.2344, 0.1646, 0.182], ["Si", "2i", 0.0003, 0.3271, 0.6556], ["Te", "2i", 0.2243, 0.608, 0.615], ["Te", "2i", 0.2399, 0.7026, 0.0779], ["Te", "2i", 0.2644, 0.0784, 0.6337]], "relaxed_in": "r²SCAN+rVV10", "starting_structure": "a calculated one from the Alexandria database"}, "values": {"electron_frohlich_coupling": null, "electron_polaron_binding_meV": null, "electron_polaron_mass_m_e": null, "hole_frohlich_coupling": null, "hole_polaron_binding_meV": null, "hole_polaron_mass_m_e": null, "mean_longitudinal_polar_phonon_meV": null}, "ground_state": {"method": "r²SCAN+rVV10", "program": "dft", "energy_above_hull_meV_per_atom": 65, "magnetic_order": "none"}, "notes_on_the_results": {"notes": ["A polar vibration is so soft that the coupling depends on small errors in the forces. The lowest polar one lies at 18 cm⁻¹, and its kinetic energy is 72% Te and 28% Ba. Adding (2.5 meV)² to the square of each vibration's energy changes the coupling by more than our limit of 8%.", "ε∞ is 7.66 and ε₀ is 24.4, and 1/ε∞ − 1/ε₀, as a mean over directions, is 0.0811. The longitudinal polar modes that screen most lie between 3 and 43 meV. One mean stands for them only roughly. Of all this, only ε∞ counts as a value.", "Electrons, at a point near k = (0.06, 0.03, −0.03): the conductivity mass is 0.76, and α uses ⟨√m⟩² = 0.80. Summed over the polar modes, α is 3.03, and with a mean phonon of 9 meV the length √(ħ/2mω) is 23.1 Å. The polaron is bound by 28.2 meV, and its mass is 1.6. With the band's anisotropy, the coupling is taken to add to the polaron's mass as α = 3.46 would in a round band. Another valley at the zone-boundary point k = (0, 0.5, 0), 0.05 eV further from the gap, is left out. None of these numbers for the electrons counts as a value, since they rest on that soft vibration.", "Holes, at Γ: the conductivity mass is 0.51, and α uses ⟨√m⟩² = 0.93. Summed over the polar modes, α is 3.00, and with a mean phonon of 9 meV the length √(ħ/2mω) is 20.9 Å. The polaron is bound by 29.4 meV, and its mass is 3.2. With the band's anisotropy, the coupling is taken to add to the polaron's mass as α = 5.88 would in a round band. By direction and band, the masses run from about 0.18 to 16 or more, so one mass stands for them only roughly. The polaron's mass is unsure, since at so strong a coupling it rises steeply with any error in α, and the carrier may trap itself. None of these numbers for the holes counts as a value, since they rest on that soft vibration, and since in r²SCAN+rVV10 another valley at the zone-boundary point k = (0.5, 0, 0), or a flat stretch of the band, lies within 0.05 eV of their edge, and the model leaves that out.", "The lowest vibration at Γ, at 18 cm⁻¹, is too near zero to tell whether the crystal would distort.", "With so narrow a calculated gap, ε∞ and a light band's mass can be far off, and the polarons' values with them."]}, "run_times": {"this_property": ["r²SCAN+rVV10 finite-difference Γ-point phonons with their ground state, 2 runs (10 atoms): 2.4 min (64 k-points) and 9.0 min (270 k-points) on 16 vCPUs (AMD EPYC).", "r²SCAN DFPT permittivity and Born charges with their ground state (10 atoms, 64 k-points, further k-points of its own for the field's response): 1.9 min on 16 vCPUs (AMD EPYC).", "r²SCAN+rVV10 single point with band energies, 2 runs (10 atoms, 36 k-points): 15 s (bands at 189 k-points) and 26 s (bands at 392 k-points) on 16 vCPUs (AMD EPYC).", "r²SCAN+rVV10 single point with band energies, 6 runs (10 atoms, 36 k-points, bands at 7 k-points): 11 to 15 s each on 4 vCPUs (AMD EPYC), summing to 76 s.", "Together these used 3.8 vCPU-hours."]}}